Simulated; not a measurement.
{"formula": "ScTiAg4Al2", "space_group": "P4/mmm", "property": "orbital make-up of the electronic states", "method": {"name": "r²SCAN, with Löwdin's projections of the states", "program": "our DFT code", "known_error": "In our tests on 61 crystals, our DFT code and VASP agreed within 0.05 eV on a centre and 1 point on a share nine times in ten, but another choice of orbitals often changes a share by 10 to 60% of itself, and typically moves a centre by 0.1 eV, or by 0.3 for an early metal's d and 0.7 for a metal's p."}, "notes": ["Our DFT code projects the states on free atoms' orbitals, made orthogonal by Löwdin's method, and our own script averages over energy, so counts and shares are approximate.", "A shell's centre is the mean energy of the middle 80% of its filled states, over all its element's atoms, and its marks are the means around their 10% and 90% points. Its count includes its share of the bonds, so a formally empty shell has one too.", "Energies are from the Fermi level, and states are counted down to −12 eV, or −17 for Sc 3d, Ti 3d and Al 3p. A shell may have gaps between its marks, so its centre is a mean and needn't be a level. Weight in a distant band can pull a mark far out, and the centre too.", "Densities of states are of both spins, and are converged to about 5%, except beside narrow peaks and in dips. Those at the Fermi level are averaged over about 0.1 eV, so beside a steep edge they take in its tail.", "The rest of the states lies in shells that aren't named, such as most elements' outer s, or in no orbital, as between the atoms. Most metals' empty p shells aren't projected on, so their neighbours' counts and shares take in part of that weight.", "The d shell of Sc is wide enough to take in part of the neighbours' states, so its weight in the filled states and at the Fermi level can be too high."], "values": {"filled_shells": {"Sc 3d": {"electrons_per_atom": 2.0, "centre_eV": -2.24, "lower_mark_eV": -6.3, "upper_mark_eV": -0.3}, "Ti 3d": {"electrons_per_atom": 3.0, "centre_eV": -1.77, "lower_mark_eV": -5.9, "upper_mark_eV": -0.3}, "Ag 4d": {"electrons_per_atom": 9.7, "centre_eV": -5.75, "lower_mark_eV": -6.6, "upper_mark_eV": -4.7}, "Al 3p": {"electrons_per_atom": 2.9, "centre_eV": -3.13, "lower_mark_eV": -6.5, "upper_mark_eV": -0.8}}, "states_at_the_fermi_level_per_eV_per_atom": 0.3, "mean_states_per_eV_per_atom_in_ranges_from_the_fermi_level": {"−1.5 to 0 eV": 0.46, "−0.3 to 0 eV": 0.3, "0 to 0.3 eV": 0.35, "0 to 1.5 eV": 0.79}, "shares_at_the_fermi_level_percent": {"Ti 3d": 40, "Sc 3d": 22, "Al 3p": 16, "Ag 4d": 7, "the rest": 15}, "states_at_the_fermi_level_per_eV_per_atom_of_its_element": {"Sc 3d": 0.52, "Ti 3d": 0.96, "Ag 4d": 0.043, "Al 3p": 0.2}}, "structure": {"cell": {"a": 4.559, "c": 6.542}, "sites": [["Sc", "1a", 0, 0, 0], ["Ti", "1d", 0.5, 0.5, 0.5], ["Ag", "4i", 0, 0.5, 0.2581], ["Al", "1b", 0, 0, 0.5], ["Al", "1c", 0.5, 0.5, 0]], "relaxed_in": "r²SCAN", "starting_structure": "a calculated one from the Open Quantum Materials Database"}, "ground_state": {"method": "r²SCAN", "program": "our DFT code", "energy_above_hull_meV_per_atom": 90, "magnetic_order": "none"}, "notes_on_the_results": {"notes": ["Within 1.5 eV of the Fermi level the density of states, per eV and atom and averaged over about 0.1 eV, is highest (1.18) at +0.85 eV. Within 1.5 eV of the Fermi level it is lowest (0.29) at −0.05 eV."]}, "run_times": {"this_property": ["Our DFT code, r²SCAN single point with density of states (8 atoms, 384 k-points, 2,250-point k-mesh for the density of states): 15 s on 16 vCPUs (Intel Xeon)."]}}